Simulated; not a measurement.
{"formula": "RbBiCdTe3", "space_group": "P2_1/m", "property": "Bader charges", "method": {"name": "r²SCAN+rVV10, with Bader's analysis of the density", "program": "our DFT code", "known_error": "In our tests on over 100 crystals, our DFT code's and VASP's mean charges of an element differed by 0.01 e in the median, and by about 0.3 e at most, in perchlorates, where our DFT code's match a calculation with all the electrons."}, "notes": ["Sites are numbered by element in the order of the structure's list, and are given only where an element's atoms differ by 0.05 e or more.", "A Bader charge is not an oxidation state: in a salt it's usually smaller, and in an alloy it also counts how the atoms share the space.", "Our own script averages the atoms' charges, and gives any maximum of the density on a bond between two like atoms of a non-metal or metalloid to those atoms.", "The values leave out spin–orbit coupling.", "The remaining notes are on the crystal's structure and ground state.", "Without spin–orbit coupling, the gap in r²SCAN+rVV10 of a compound of Pb, Bi or Po can be far wider than the real one, as it is in PbTe and Bi₂Te₃.", "With spin–orbit coupling a gap in r²SCAN+rVV10 is usually too narrow, so it needn't be nearer the real one than the gap without."], "caution": "The crystal's structure or ground state is in some doubt; see the notes after the results.", "values": {"mean_charges_e": {"Rb": 0.8, "Bi": 0.85, "Cd": 0.53, "Te": -0.73}, "charges_of_unlike_sites_e": {"Te1": -0.73, "Te2": -0.69, "Te3": -0.76}, "mean_basin_volumes_Å3": {"Rb": 29.6, "Bi": 26.6, "Cd": 22.5, "Te": 46.8}}, "structure": {"cell": {"a": 9.725, "b": 4.558, "c": 10.639, "beta": 106.72}, "sites": [["Rb", "2e", 0.2068, 0.25, 0.2517], ["Bi", "2e", 0.6712, 0.25, 0.1252], ["Cd", "2e", 0.0843, 0.25, 0.6127], ["Te", "2e", 0.1081, 0.25, 0.8826], ["Te", "2e", 0.5404, 0.25, 0.8371], ["Te", "2e", 0.7786, 0.25, 0.4631]], "relaxed_in": "r²SCAN+rVV10", "starting_structure": "a calculated one from the Alexandria database"}, "ground_state": {"method": "r²SCAN+rVV10", "program": "our DFT code", "energy_above_hull_meV_per_atom": 5, "magnetic_order": "none"}, "notes_on_the_results": {"notes": ["The basins leave out 3% of the cell, where the density is under 0.001 electrons per bohr³.", "The remaining notes are on the crystal's structure and ground state.", "The crystal lies 5 meV per atom above another structure of this formula, one from OQMD in space group Cmcm."]}, "run_times": {"this_property": ["Our DFT code, r²SCAN+rVV10 single point with Bader charges (12 atoms, 80 k-points): 21 s on 16 vCPUs (Intel Xeon)."]}}